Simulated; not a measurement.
{"formula": "SrIr4Ga6", "space_group": "P-6m2", "property": "Mössbauer parameters", "of": {"nucleus": "193Ir"}, "method": {"name": "r²SCAN", "program": "dft", "known_error": "These runs use's own PAW data, which differ from the ground state's."}, "notes": ["Spin–orbit coupling is left out, which can move the gradients at and beside Ir. In our tests it moved some heavy elements' by next to nothing, and Bi's in Bi₂Se₃ by over half."], "structure": {"cell": {"a": 7.414, "c": 3.89}, "sites": [["Sr", "1a", 0, 0, 0], ["Ir", "1c", "1/3", "2/3", 0], ["Ir", "3k", 0.7944, 0.2056, 0.5], ["Ga", "3j", 0.5321, 0.4679, 0], ["Ga", "3k", 0.1939, 0.8061, 0.5]], "relaxed_in": "r²SCAN", "starting_structure": "a calculated one from the Alexandria database"}, "values": {"sites": {"Ir1": {"isomer_shift_mm_per_s": 1.03, "quadrupole_splitting_mm_per_s": 0.57, "Vzz_1e21_V_per_m2": 3.71, "asymmetry": 0, "Vzz_axis": "along c"}, "Ir2": {"isomer_shift_mm_per_s": 0.34, "quadrupole_splitting_mm_per_s": 3.1, "Vzz_1e21_V_per_m2": 19.4, "asymmetry": 0.48, "Vzz_axis": "along c"}}, "mean_isomer_shift_mm_per_s": 0.51}, "ground_state": {"method": "r²SCAN", "program": "dft", "energy_above_hull_meV_per_atom": 67, "magnetic_order": "none"}, "notes_on_the_results": {"notes": ["The parameters are for atoms at rest. Velocities are for the γ ray of 73 keV. The splitting has the sign of eQVzz, for the ground level's tabulated quadrupole moment Q of +751 mb (Stone, IAEA, INDC(NDS)-0833, 2021). A site's number counts its element's sites in the structure's order.", "By Löwdin's projections in the DFT code, Ir1's d orbitals hold 8.19 electrons, and dxy + dx²−y² − (dxz + dyz)/2 − dz² is +0.07, with z along the axis of Vzz; Ir2's d orbitals hold 8.15 electrons, and dxy + dx²−y² − (dxz + dyz)/2 − dz² is −0.03, with z along the axis of Vzz. These counts move charge from anions to cations, so they compare only between sites with like neighbours, and to about 0.03 electron. A positive imbalance makes Vzz more positive, but uneven p orbitals, which aren't counted, often outweigh it.", "The isomer shift is against Ir metal, from the density at the nucleus by a straight line that is fitted to the measured shifts of 7 sites. So few sites make the known error itself unsure, and five of them are complex ions, which we calculated in salts of our own choice."]}, "run_times": {"this_property": ["r²SCAN single point with electric field gradients (11 atoms, 1,296 k-points): 77 s on 4 vCPUs (Intel Xeon).", "r²SCAN single point with electric field gradients on a coarser k-mesh as a check (11 atoms, 637 k-points): 33 s on 4 vCPUs (Intel Xeon).", "r²SCAN single point (11 atoms, 637 k-points): 50 s on 4 vCPUs (Intel Xeon).", "Together these used 11 vCPU-minutes."]}}